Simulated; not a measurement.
{"formula": "BaCaPt2", "space_group": "P-6m2", "property": "Bader charges", "method": {"name": "r²SCAN, with Bader's analysis of the density", "program": "our DFT code", "known_error": "In our tests on over 100 crystals, our DFT code's and VASP's mean charges of an element differed by 0.01 e in the median, and by about 0.3 e at most, in perchlorates, where our DFT code's match a calculation with all the electrons."}, "notes": ["A Bader charge is not an oxidation state: in a salt it's usually smaller, and in an alloy it also counts how the atoms share the space.", "Our own script averages the atoms' charges, and gives any maximum of the density on a bond between two like atoms of a non-metal or metalloid to those atoms.", "Electrons between the atoms, as in an electride, count as an atom's unless the density has a maximum there.", "The values leave out spin–orbit coupling."], "values": {"mean_charges_e": {"Ba": 1.18, "Ca": 1.39, "Pt": -1.29}, "mean_basin_volumes_Å3": {"Ba": 26.6, "Ca": 15.6, "Pt": 33.7}}, "structure": {"cell": {"a": 4.811, "c": 5.467}, "sites": [["Ba", "1a", 0, 0, 0], ["Ca", "1d", "1/3", "2/3", 0.5], ["Pt", "2i", "2/3", "1/3", 0.2563]], "relaxed_in": "r²SCAN", "starting_structure": "a calculated one from the Open Quantum Materials Database"}, "ground_state": {"method": "r²SCAN", "program": "our DFT code", "energy_above_hull_meV_per_atom": 65, "magnetic_order": "none"}, "run_times": {"this_property": ["Our DFT code, r²SCAN single point with Bader charges (4 atoms, 2,352 k-points): 33 s on 4 vCPUs (Intel Xeon)."]}}